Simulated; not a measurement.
{"formula": "K2TaCl6", "space_group": "I4/mmm", "property": "band gap", "method": {"name": "HSE06, without phonons or spin–orbit coupling", "program": "dft", "known_error": "In our one test on a magnet of a 4d or 5d metal HSE06's gap was about 2 eV wider than the measured one, and in 44 magnetic insulators of 3d metals it missed by 0.7 eV on average."}, "notes": ["Whether the gap is direct is judged in the zone of the magnetic cell, which is twice as large as the crystal's primitive cell and folds its bands.", "Spin–orbit coupling, which is left out, may change this gap.", "An atomic sphere holds only a third to three quarters of a 4d or 5d ion's spin.", "The remaining notes are on the crystal's structure and ground state.", "The magnetic orders were compared without spin–orbit coupling, which is strong on Ta, and can change which is lowest.", "r²SCAN+rVV10 can choose the wrong magnetic order, or give one to a crystal that really has none."], "caution": "The crystal's structure or ground state is in some doubt; see the notes after the results.", "structure": {"cell": {"a": 7.154, "c": 9.231}, "sites": [["K", "4d", 0, 0.5, 0.25], ["Ta", "2a", 0, 0, 0], ["Cl", "4e", 0, 0, 0.2558], ["Cl", "8h", 0.2402, 0.2402, 0]], "relaxed_in": "r²SCAN+rVV10", "starting_structure": "a guess, made by putting other elements into a known structure and scaling its cell"}, "values": {"band_gap_eV": 1.37, "gap_type": "direct", "least_direct_gap_eV": 1.37, "band_gap_with_spin_orbit_eV": null, "sizes_of_the_largest_moments_within_atomic_spheres_μB": {"Ta": 0.54}}, "ground_state": {"method": "r²SCAN+rVV10", "program": "dft", "energy_above_hull_meV_per_atom": 7, "band_gap_eV": 0.4, "band_gap_with_spin_orbit_eV": 0.36, "magnetic_order": "antiferromagnetic"}, "notes_on_the_results": {"notes": ["HSE06 with spin–orbit coupling isn't set up here for magnets. The change that the coupling makes in r²SCAN+rVV10 would leave a gap of 1.34 eV, but what it does to this partly filled shell there needn't hold in HSE06.", "The remaining notes are on the crystal's structure and ground state.", "Another structure of this formula, one built by analogy with a form of K₂NbCl₆, in space group P4/mnc, lies 5 meV per atom below the crystal."]}, "run_times": {"this_property": ["HSE06 single point with band energies (18 atoms, 16 k-points, bands at 3 k-points, spin-polarised): 42 s on 16 vCPUs (Intel Xeon)."]}}